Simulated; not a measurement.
{"formula": "KLiFe2Cl8", "space_group": "C2/m", "property": "altermagnetism and spin splitting", "method": {"name": "r²SCAN+U+rVV10 (U = 2.5 eV on Fe)", "program": "dft", "known_error": "Its classing of a given order agreed with a second analysis for all 137 antiferromagnets in our tests, so it is as sure as the calculated order and structure."}, "notes": ["These values belong to the calculated collinear order, which may well not be the real one, and another order would have others.", "In the calculated order, spins are opposed in all of the Fe–Fe pairs at 4.65 Å and in none at 5.22 Å. The real crystal's pattern can be another.", "The remaining notes are on the crystal's structure and ground state.", "In our tests on five chlorides and bromides, the gap in r²SCAN with a U was up to 1.5 eV too narrow.", "r²SCAN+U+rVV10 can choose the wrong magnetic order, or give one to a crystal that really has none."], "structure": {"cell": {"a": 10.094, "b": 7.165, "c": 8.879, "beta": 97.8}, "sites": [["K", "2a", 0, 0, 0], ["Li", "2c", 0, 0, 0.5], ["Fe", "4i", 0.3923, 0, 0.7158], ["Cl", "4i", 0.2476, 0, 0.508], ["Cl", "4i", 0.3094, 0, 0.9327], ["Cl", "8j", -0.0221, 0.2489, 0.2868]], "relaxed_in": "r²SCAN+U+rVV10 (U = 2.5 eV on Fe)", "starting_structure": "a calculated one from the Alexandria database"}, "values": {"is_altermagnet": false, "largest_spin_moment_within_a_sphere_μB": 3.9}, "ground_state": {"method": "r²SCAN+U+rVV10", "program": "dft", "energy_above_hull_meV_per_atom": 29, "magnetic_order": "antiferromagnetic"}, "notes_on_the_results": {"notes": ["It isn't an altermagnet, since a translation takes one spin's atoms to the other's, which makes the two spins' bands the same at every k-point. None of the orders that were searched is one."]}}